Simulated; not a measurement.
{"formula": "Ni2RhIr", "space_group": "I-4m2", "property": "electric field gradients and quadrupole couplings", "method": {"name": "r²SCAN", "program": "our DFT code", "known_error": "These runs use our DFT code's usual PAW data, as the ground state did."}, "notes": ["The gradients are for atoms at rest. Vzz is the tensor's principal value of largest size. A coupling is the size of eQVzz/h, for the isotope's tabulated quadrupole moment Q (Stone, IAEA, INDC(NDS)-0833, 2021). A site's number counts its element's sites in the structure's order.", "Spin–orbit coupling is left out, which can move the gradients at and beside Ir. In our tests it moved some heavy elements' by next to nothing, and Bi's in Bi₂Se₃ by over half.", "The gradients are those of the magnetic state, whose order, uneven filling of the orbitals or slight distortion can give a site a gradient or an asymmetry that the structure's symmetry forbids. Where it makes a site's atoms differ, the largest is given. An NQR line leaves out the hyperfine field of that order, which would split it."], "caution": "Some of these results are doubtful; see the notes after them.", "values": {"sites": {"Ni1": {"Vzz_1e21_V_per_m2": -0.48, "asymmetry": 0.05, "isotope": "61Ni", "quadrupole_coupling_size_MHz": 1.89, "highest_NQR_line_MHz": 0.946}, "Ni2": {"Vzz_1e21_V_per_m2": -1.65, "asymmetry": 0.05, "isotope": "61Ni", "quadrupole_coupling_size_MHz": 6.46, "highest_NQR_line_MHz": 3.23}, "Rh": {"Vzz_1e21_V_per_m2": -0.19, "asymmetry": 0.42}, "Ir": {"Vzz_1e21_V_per_m2": 0.82, "asymmetry": 0.26, "Vzz_axis": "along c", "isotope": "191Ir", "quadrupole_coupling_size_MHz": 16.1, "highest_NQR_line_MHz": 8.14}}}, "structure": {"cell": {"a": 3.627, "c": 7.465}, "sites": [["Ni", "2a", 0, 0, 0], ["Ni", "2c", 0, 0.5, 0.25], ["Rh", "2b", 0, 0, 0.5], ["Ir", "2d", 0, 0.5, 0.75]], "relaxed_in": "r²SCAN", "starting_structure": "a calculated one from the Alexandria database"}, "ground_state": {"method": "r²SCAN", "program": "our DFT code", "energy_above_hull_meV_per_atom": 24, "magnetic_order": "antiferromagnetic", "kind_of_order_is_decided_in_this_method": false}, "notes_on_the_results": {"notes": ["By Löwdin's projections in our DFT code, Ir's d orbitals hold 7.94 electrons, and dxy + dx²−y² − (dxz + dyz)/2 − dz² is +0.10, with z along the axis of Vzz. These counts move charge from anions to cations, so they compare only between sites with like neighbours, and to about 0.03 electron. A positive imbalance makes Vzz more positive, but uneven p orbitals, which aren't counted, often outweigh it.", "The gradient at Ir is less sure than the known error says.", "The gradient at Ni1 and Ni2 is less sure than the known error says. In our repeats of gradients over 0.3 × 10²¹ V/m² that passed our other checks, our DFT code's and VASP's sizes differed by over a quarter at 17 of 48 sites of Ni, against 4% of the sites of most other elements.", "At Ni1, Ni2 and Rh, a coarser mesh of k-points may change the gradient by up to a quarter, or by 0.04 × 10²¹ V/m² where it is small.", "The remaining notes are on the crystal's structure and ground state.", "The magnetic order is undecided, since the lowest states are too close to rank with confidence. DFT often gives a metal weak moments that the real one lacks, so this one's may not be real."]}, "run_times": {"this_property": ["Our DFT code, r²SCAN single point with electric field gradients (8 atoms, 4,320 k-points, spin-polarised): 5.1 min on 16 vCPUs (Intel Xeon).", "Our DFT code, r²SCAN single point with electric field gradients on a coarser k-mesh as a check (8 atoms, 2,304 k-points, spin-polarised): 2.8 min on 16 vCPUs (Intel Xeon).", "Our DFT code, r²SCAN single point (8 atoms, 2,400 k-points, spin-polarised): 2.9 min on 16 vCPUs (AMD EPYC).", "Together these used 2.9 vCPU-hours."]}}